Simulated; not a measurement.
{"formula": "BaCa4Rh2", "space_group": "Ima2", "property": "electric field gradients and quadrupole couplings", "method": {"name": "r²SCAN", "program": "dft", "known_error": "In our tests on 74 crystals, 83 quadrupole couplings of various elements lay typically 10% from the measured ones, and within 25% four times in five, though small ones can be far off."}, "notes": ["The gradients are for atoms at rest. Vzz is the tensor's principal value of largest size. A coupling is the size of eQVzz/h, for the isotope's tabulated quadrupole moment Q (Stone, IAEA, INDC(NDS)-0833, 2021). A site's number counts its element's sites in the structure's order."], "caution": "Some of these results are doubtful; see the notes after them.", "values": {"sites": {"Ba": {"Vzz_1e21_V_per_m2": 4.97, "asymmetry": 0.18, "Vzz_axis": "at 89° to its shortest bond (to Rh)", "isotope": "137Ba", "quadrupole_coupling_size_MHz": 28.4, "highest_NQR_line_MHz": 14.3}, "Ca1": {"Vzz_1e21_V_per_m2": -2.51, "asymmetry": 0.68, "isotope": "43Ca", "quadrupole_coupling_size_MHz": 2.47, "highest_NQR_line_MHz": 0.504}, "Ca2": {"Vzz_1e21_V_per_m2": -2.45, "asymmetry": 0.16, "isotope": "43Ca", "quadrupole_coupling_size_MHz": 2.41, "highest_NQR_line_MHz": 0.516}, "Ca3": {"Vzz_1e21_V_per_m2": -1.92, "asymmetry": 0.96, "isotope": "43Ca", "quadrupole_coupling_size_MHz": 1.9, "highest_NQR_line_MHz": 0.366}, "Rh1": {"Vzz_1e21_V_per_m2": 4.81, "asymmetry": 0.65}, "Rh2": {"Vzz_1e21_V_per_m2": -5.08, "asymmetry": 0.09}}}, "structure": {"cell": {"a": 8.148, "b": 16.93, "c": 6.575}, "sites": [["Ba", "4b", 0.25, 0.109, 0], ["Ca", "4b", 0.25, 0.5062, -0.012], ["Ca", "4b", 0.25, 0.6137, 0.5073], ["Ca", "8c", 0.013, 0.6819, 0.9613], ["Rh", "4a", 0, 0, 0.2057], ["Rh", "4b", 0.25, 0.743, 0.2234]], "relaxed_in": "r²SCAN", "starting_structure": "a calculated one from the Alexandria database"}, "ground_state": {"method": "r²SCAN", "program": "dft", "energy_above_hull_meV_per_atom": 86, "magnetic_order": "none"}, "notes_on_the_results": {"notes": ["At Ca1, Ca2, Ca3, Rh1 and Rh2, a coarser mesh of k-points may change the gradient by up to a quarter, or by 0.04 × 10²¹ V/m² where it is small.", "Where the asymmetry is near 1, Vzz's sign and axis say little."]}, "run_times": {"this_property": ["r²SCAN single point with electric field gradients, 2 runs (14 atoms): 39 s (240 k-points) and 52 s (432 k-points) on 16 vCPUs (Intel Xeon)."]}}